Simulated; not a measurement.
{"what": "The passage of one Cs atom through monolayer 1H-WS₂ with a vacancy of one W and all its six S neighbours.", "series": ["Metals through monolayer 1H-WS₂ with a vacancy of one W and all its six S neighbours (the metal changes)", "Cs through openings in monolayer 1H-WS₂ (the opening changes)"], "method": "Plane-wave PAW DFT in our DFT code, with a smooth cutoff about 330 eV, Gaussian smearing of 0.01 eV, a dipole correction and a search for lower electronic states at each minimum and top. Structures, and every value that names no other method, are from r²SCAN+rVV10 on Γ alone, at its own lattice constant. The values of HSE06+rVV10, rev-vdW-DF2, RPBE are single points at those structures, and not their own minima or saddles. HSE06's rVV10 has our DFT code's own fitted damping. RPBE has no dispersion. Each value under energies includes the change that r²SCAN+rVV10 gave on a Γ-centred 3×3 k-mesh. The periodic cell is neutral, with one guest, and the sheet free-standing, with no substrate, metal film or field. Energies are static, with no zero-point or thermal terms, and with collinear spin and no spin–orbit coupling.", "search": "The learned potential PET-MAD-S 1.6 proposed the structures: it dropped the atom on up to ten spots of each face (or of one, where they're alike) and put it at 16 random places in the sheet, all within 3.8 Å of the defect's middle, and relaxed 5 ways through, of which 1 had its minima relaxed in DFT. The minima and tops given here were then relaxed in r²SCAN+rVV10, with every atom free and the cell fixed, the tops by a climbing elastic band. The atom was also dropped into the widest channel in r²SCAN+rVV10 itself. The path is the lowest over all those hops, which may be joined through copies by symmetry. Hops that looked far lower than the highest weren't climbed. No path was tried on which the atom stays behind in place of one of the sheet's, so a lower route may exist.", "lab_check": "The barriers are unchecked, as we found no measured one for a metal's passage through a known opening. Against related measurements, mostly on supported sheets or bulk crystals, r²SCAN+rVV10 missed two of our marks. Taking a top under the free atom's energy plus 0.3 eV as passable, it gave 4 of 5 reported outcomes (3 of them inferred with DFT's help), but not the only one that was blocked, Au at bilayer silica. For K on graphene it gave a binding 46% (0.46 eV) stronger, and a height just over 7% lower, than those on graphite, against marks of 25% and 7%. It met our marks on 6 bond lengths in graphene's holes (1.2% off on average; 4 are EXAFS fits of N-doped carbon powders) and on adatoms' sites and magnetism (5 of 6 right, but not Co's site).", "known_errors": "The search can miss a lower path or minimum. A second one, with other random starts and twice the effort, moved 5 of 58 random cases' barriers by over 0.1 eV: one down by 0.4 eV (53%), and four up by 8 to 14%. Another learned potential led DFT to a barrier over 0.1 eV lower in 2 of 27 (by 4 to 5%), and to such a deeper minimum in 1 of 28 (by 7% of its binding). Cells about twice as large moved 10 barriers by 0.05 eV on average (1.5% of their mean, but 45% of the smallest), and their binding energies by up to 7%, though the cases that depend most on the k-mesh weren't among them. In 4 cases VASP, on the same structures, differed by up to 0.02 eV in the barrier (at most 8%) and up to 0.13 eV in the binding energy (29% of that one).", "definitions": "A minimum counts if the guest has pulled none of the sheet's atoms from its place and lies within 4.6 Å of the defect's axis, or else only where no other was found. A landing is the lowest such one that an atom dropped from that side relaxed into, which can lie within the sheet, or at which the proposed paths stopped at over 2.1 Å from the middle on that side, if the way from there has the same top. A barrier is the path's top over that landing, so it leaves out the energy to get away again afterwards. The binding energy is the free atom's and the empty sheet's, less that of the deepest minimum that counts, which needn't lie on the path. A height is over the sheet's middle plane, as that lies about the atom. The solid metal is bcc Cs.", "empty_sheet": {"cell": "W26S48", "unstrained_lattice_constant_A": 3.17, "faces_are_alike": true, "widest_straight_channel_radius_to_the_nuclei_A": 3.11, "cell_moment_muB": {"r²SCAN+rVV10": 4.0, "HSE06+rVV10": 4.0, "rev-vdW-DF2": 2.0, "RPBE": 4.0}, "highest_filled_and_lowest_empty_level_from_the_upper_vacuum_eV": {"r²SCAN+rVV10": [-5.6, -5.21], "HSE06+rVV10": [-5.9, -5.0]}, "about": "This is the lowest form that was found from starts near the plain cut. One whose atoms have hopped to other sites could be lower.", "largest_move_as_the_opening_relaxed_A": 0.34}, "free_atom_moment_muB": {"r²SCAN+rVV10": 1.0, "HSE06+rVV10": 1.0, "rev-vdW-DF2": 1.0, "RPBE": 1.0}, "outcome": "In r²SCAN+rVV10 the opening holds the atom 2.1 eV more tightly than the perfect sheet does, so getting away costs more than passing.", "energies": {"barrier_from_above_eV": {"r²SCAN+rVV10": 1.87, "HSE06+rVV10": 1.7, "rev-vdW-DF2": 1.67, "RPBE": 2.07}, "binding_energy_eV": {"r²SCAN+rVV10": 3.77, "HSE06+rVV10": 3.67, "rev-vdW-DF2": 3.57, "RPBE": 3.04}, "top_over_the_free_atom_eV": {"r²SCAN+rVV10": -1.9, "HSE06+rVV10": -1.97, "rev-vdW-DF2": -1.9, "RPBE": -0.97}, "deepest_minimum_over_the_solid_metal_eV": {"r²SCAN+rVV10": -2.99}, "top_over_the_solid_metal_eV": {"r²SCAN+rVV10": -1.12}, "deepest_minimum_over_an_adatom_on_the_perfect_sheet_eV": {"r²SCAN+rVV10": -2.08, "HSE06+rVV10": -2.03, "rev-vdW-DF2": -2.19, "RPBE": -2.15}, "top_over_an_adatom_on_the_perfect_sheet_eV": {"r²SCAN+rVV10": -0.2, "HSE06+rVV10": -0.33, "rev-vdW-DF2": -0.52, "RPBE": -0.08}}, "agreement": {"barrier_from_above": "The 4 functionals span 0.40 eV (21% of r²SCAN+rVV10's value), and agree on the sign.", "binding_energy": "The 4 functionals span 0.73 eV (19% of r²SCAN+rVV10's value), and agree on the sign.", "top_over_the_free_atom": "The 4 functionals span 1.00 eV (53% of r²SCAN+rVV10's value), and agree on the sign."}, "rates": {"about": "log₁₀ of the passages a second of an atom at the upper landing, by Arrhenius's law with an assumed, and not calculated, attempt frequency of 10¹³ per second. It leaves out getting away on the far side, and the atom's leaving by easier ways.", "at_100_C": {"r²SCAN+rVV10": -12.3, "HSE06+rVV10": -10.0, "rev-vdW-DF2": -9.6, "RPBE": -15.0, "spread_in_decades": 5.4}, "at_400_C": {"r²SCAN+rVV10": -1.0, "HSE06+rVV10": 0.3, "rev-vdW-DF2": 0.5, "RPBE": -2.5, "spread_in_decades": 3.0}}, "landing_from_above": {"height_A": 2.97, "nearest_neighbours_A": {"S": [3.52, 3.58, 3.58], "W": [4.3, 4.3, 4.31, 4.31]}, "guest_hirshfeld_moment_muB": 0.01, "guest_bader_charge_e": 0.85, "largest_move_of_a_sheet_atom_A": 0.12, "cell_moment_muB": {"r²SCAN+rVV10": 1.0, "HSE06+rVV10": 1.0, "rev-vdW-DF2": 1.0, "RPBE": 1.0}, "highest_filled_and_lowest_empty_level_from_the_upper_vacuum_eV": {"r²SCAN+rVV10": [-5.01, -4.75], "HSE06+rVV10": [-5.33, -4.54]}}, "top_of_the_path": {"height_A": 0.76, "nearest_neighbours_A": {"W": [3.29, 3.29, 3.29, 3.29, 3.29, 3.29], "S": [3.44, 3.44, 3.44]}, "guest_hirshfeld_moment_muB": 0.07, "guest_bader_charge_e": 0.6, "largest_move_of_a_sheet_atom_A": 0.12, "cell_moment_muB": {"r²SCAN+rVV10": 1.0, "HSE06+rVV10": 1.0, "rev-vdW-DF2": 1.0, "RPBE": 1.0}, "highest_filled_and_lowest_empty_level_from_the_upper_vacuum_eV": {"r²SCAN+rVV10": [-5.65, -5.35], "HSE06+rVV10": [-5.84, -5.25]}, "energy_of_bending_the_sheet_alone_eV": 0.28}, "path": {"about": "From above to below, in r²SCAN+rVV10, without the finer mesh. Energies count from the landing from above, and the images' include the smearing's entropy.", "steps": [{"minimum_eV": 0.0, "height_A": 2.97, "nearest_neighbours_A": {"S": [3.52, 3.58, 3.58], "W": [4.3, 4.3, 4.31, 4.31]}}, {"hop": "climbed", "top_eV": 1.92, "images_height_A": [2.97, 2.43, 1.88, 1.34, 0.76, 0.01], "images_eV": [0.0, 0.23, 0.94, 1.72, 1.92, 1.89], "images_cell_moment_muB": [1.0, 1.0, 1.0, 1.0, 1.0, 1.0]}, {"minimum_eV": 1.89, "height_A": 0.01, "nearest_neighbours_A": {"W": [3.19, 3.19, 3.19, 3.19, 3.19, 3.19], "S": [3.65, 3.65, 3.65, 3.65, 3.65, 3.65]}}, {"hop": "a copy of another by symmetry", "top_eV": 1.92, "images_height_A": [-0.01, -0.76, -1.34, -1.88, -2.43, -2.97], "images_eV": [1.89, 1.92, 1.72, 0.94, 0.23, 0.0], "images_cell_moment_muB": [1.0, 1.0, 1.0, 1.0, 1.0, 1.0]}, {"minimum_eV": 0.0, "height_A": -2.97, "nearest_neighbours_A": {"S": [3.52, 3.58, 3.58], "W": [4.3, 4.3, 4.31, 4.31]}}], "crosses_this_far_from_the_axis_A": 0.0}, "structures": {"about": "Cartesian positions in Å, from r²SCAN+rVV10, of the guest and of 24 of the sheet's atoms about its way.", "cell": [[14.265, 8.236, 0.0], [-14.265, 8.236, 0.0], [0.0, 0.0, 17.0]], "empty": ["W 3.11 -0.20 0.00", "S 4.69 -0.93 1.57", "S 4.69 -0.93 -1.57", "S -2.88 1.66 1.50", "S -2.88 1.66 -1.50", "W -1.35 2.82 0.00", "S -1.54 4.54 1.58", "S -1.54 4.54 -1.58", "W 1.37 2.82 0.00", "S 2.90 1.68 1.51", "S 2.90 1.68 -1.51", "S 1.55 4.55 1.58", "S 1.55 4.55 -1.58", "W -1.76 -2.60 0.00", "S -0.01 -3.35 1.51", "S -0.01 -3.35 -1.51", "W 1.73 -2.59 0.00", "S 3.15 -3.60 1.57", "S 3.15 -3.60 -1.57", "S -3.16 -3.61 1.58", "S -3.16 -3.61 -1.58", "S -4.70 -0.94 1.58", "S -4.70 -0.94 -1.58", "W -3.11 -0.24 0.00"], "landing_from_above": ["Cs 0.00 -0.03 2.96", "W 3.12 -0.30 0.00", "S 4.71 -0.96 1.58", "S 4.71 -0.97 -1.58", "S -2.82 1.63 1.51", "S -2.86 1.64 -1.51", "W -1.35 2.84 -0.03", "S -1.52 4.55 1.57", "S -1.54 4.56 -1.60", "W 1.35 2.84 -0.03", "S 2.82 1.63 1.51", "S 2.86 1.64 -1.51", "S 1.52 4.55 1.57", "S 1.54 4.56 -1.60", "W -1.82 -2.56 0.00", "S 0.00 -3.23 1.51", "S 0.00 -3.25 -1.51", "W 1.82 -2.56 0.00", "S 3.19 -3.60 1.58", "S 3.20 -3.59 -1.59", "S -3.19 -3.60 1.58", "S -3.20 -3.59 -1.59", "S -4.71 -0.96 1.58", "S -4.71 -0.97 -1.58", "W -3.12 -0.30 0.00"], "top_of_the_path": ["Cs 0.00 0.00 0.78", "W 3.19 -0.29 0.02", "S 4.75 -0.98 1.60", "S 4.73 -0.98 -1.59", "S -2.91 1.68 1.52", "S -2.81 1.62 -1.49", "W -1.35 2.91 0.02", "S -1.53 4.60 1.60", "S -1.52 4.58 -1.59", "W 1.35 2.91 0.02", "S 2.91 1.68 1.52", "S 2.81 1.62 -1.49", "S 1.53 4.60 1.60", "S 1.52 4.58 -1.59", "W -1.84 -2.62 0.02", "S 0.00 -3.36 1.52", "S 0.00 -3.24 -1.49", "W 1.84 -2.62 0.02", "S 3.22 -3.62 1.60", "S 3.21 -3.61 -1.59", "S -3.22 -3.62 1.60", "S -3.21 -3.61 -1.59", "S -4.75 -0.98 1.60", "S -4.73 -0.98 -1.59", "W -3.19 -0.29 0.02"]}, "run_times": ["relaxation with r²SCAN+rVV10 in our DFT code (3 atoms): 5 s on 8 vCPUs (AMD EPYC).", "starting structures, relaxed by the learned potential PET-MAD-S 1.6 (74 atoms): 61 s on 4 vCPUs (AMD EPYC).", "r²SCAN+rVV10 relaxations in our DFT code, with searches for lower electronic states, 21 runs (74 to 75 atoms): 168 to 836 s each on 16 vCPUs (AMD EPYC, Intel Xeon).", "a search for resting places and paths, by the learned potential PET-MAD-S 1.6 (75 atoms): 980 s on 8 vCPUs (AMD EPYC).", "r²SCAN+rVV10 climbing elastic band in our DFT code, with a search for lower electronic states at its top (75 atoms): 2,061 s on 16 vCPUs (Intel Xeon).", "single points in our DFT code, with searches for lower electronic states, by r²SCAN+rVV10, rev-vdW-DF2, RPBE, 4 runs (1 to 75 atoms): 49 to 1,590 s each on 16 vCPUs (AMD EPYC, Intel Xeon).", "HSE06+rVV10 single point in our DFT code, started from r²SCAN+rVV10's, with searches for lower electronic states, 2 runs (75 atoms): 46 to 86 s each on one H100.", "single points in our DFT code, with searches for lower electronic states, by r²SCAN+rVV10 (74 atoms): 565 s on 16 vCPUs (Intel Xeon).", "HSE06+rVV10 single point in our DFT code, started from r²SCAN+rVV10's, with searches for lower electronic states, 2 runs (1 to 74 atoms): 10 to 67 s each on one H200.", "r²SCAN+rVV10 relaxation of the solid metal in our DFT code (1 atoms): 21 s on 8 vCPUs (AMD EPYC)."]}